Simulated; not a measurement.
{"formula": "C9H9NO5S", "space_group": "P-1", "property": "Bader charges", "method": {"name": "r²SCAN+rVV10, with Bader's analysis of the density", "program": "our DFT code", "known_error": "In our tests on over 100 crystals, our DFT code's and VASP's mean charges of an element differed by 0.01 e in the median, and by about 0.3 e at most, in perchlorates, where our DFT code's match a calculation with all the electrons."}, "notes": ["Sites are numbered by element in the order of the structure's list, and are given only where an element's atoms differ by 0.05 e or more.", "A Bader charge is not an oxidation state: in a salt it's usually smaller, and in an alloy it also counts how the atoms share the space.", "Our own script averages the atoms' charges, and gives any maximum of the density on a bond between two like atoms of a non-metal or metalloid to those atoms.", "The remaining notes are on the crystal's structure and ground state.", "In a crystal of molecules, the gap in r²SCAN+rVV10 was typically 35 to 45% narrower than by G₀W₀ in our tests."], "values": {"mean_charges_e": {"C": 0.17, "H": 0.28, "O": -1.33, "N": -1.37, "S": 3.95}, "charges_of_unlike_sites_e": {"C1": 0.53, "C2": 0.03, "C3": 0.46, "C4": 0.53, "C5": -0.01, "C6": 0.01, "C7": 0.01, "C8": -0.02, "C9": -0.01, "H1": 0.21, "H2": 0.54, "H3": 0.11, "H4": 0.61, "H5": 0.13, "H6": 0.6, "H7": 0.11, "H8": 0.12, "H9": 0.11, "O1": -1.4, "O2": -1.22, "O3": -1.22, "O4": -1.4, "O5": -1.41}, "mean_basin_volumes_Å3": {"C": 9.9, "H": 4.5, "O": 17.0, "N": 12.6, "S": 3.9}}, "structure": {"cell": {"a": 7.374, "b": 8.368, "c": 8.37, "alpha": 113.36, "beta": 96.08, "gamma": 97.83}, "sites": [["C", "2i", 0.0634, 0.1808, 0.2728], ["C", "2i", 0.1419, 0.145, 0.411], ["C", "2i", 0.201, 0.4851, 0.4249], ["C", "2i", 0.2281, 0.657, 0.43], ["C", "2i", 0.2509, 0.2814, 0.5582], ["C", "2i", 0.2847, 0.4558, 0.569], ["C", "2i", 0.3397, 0.7955, 0.5735], ["C", "2i", 0.3987, 0.6008, 0.7145], ["C", "2i", 0.4256, 0.767, 0.7157], ["H", "2i", 0.0278, 0.9201, 0.8439], ["H", "2i", 0.0311, 0.363, 0.1771], ["H", "2i", 0.1139, 0.0098, 0.3982], ["H", "2i", 0.2227, 0.2541, 0.9434], ["H", "2i", 0.3134, 0.2574, 0.6677], ["H", "2i", 0.3802, 0.1569, 0.88], ["H", "2i", 0.3617, 0.9269, 0.5757], ["H", "2i", 0.4647, 0.5771, 0.8229], ["H", "2i", 0.5154, 0.8777, 0.826], ["O", "2i", 0.1063, 0.7404, 0.0369], ["O", "2i", 0.1314, 0.6829, 0.2952], ["O", "2i", 0.2578, 0.1395, 0.9101], ["O", "2i", 0.2804, 0.5137, 0.0463], ["O", "2i", 0.4095, 0.8266, 0.2254], ["N", "2i", 0.0934, 0.3449, 0.2833], ["S", "2i", 0.2439, 0.6903, 0.1347]], "relaxed_in": "r²SCAN+rVV10", "starting_structure": "a measured one from the Crystallography Open Database"}, "ground_state": {"method": "r²SCAN+rVV10", "program": "our DFT code", "energy_above_hull_meV_per_atom": 201, "magnetic_order": "none"}, "notes_on_the_results": {"notes": ["The remaining notes are on the crystal's structure and ground state.", "Its volume ends 6% smaller than in the measured structure from which it began. The calculation leaves out thermal and zero-point expansion."]}, "run_times": {"this_property": ["Our DFT code, r²SCAN+rVV10 single point with Bader charges (50 atoms, 96 k-points): 53 s on 16 vCPUs (AMD EPYC)."]}}